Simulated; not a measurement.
{"formula": "AgV4Te8", "space_group": "F-43m", "property": "electric field gradients and quadrupole couplings", "method": {"name": "r²SCAN+rVV10", "program": "dft", "known_error": "In our tests on 74 crystals, none a known magnet or with a U, 83 quadrupole couplings lay typically 10% from the measured ones, but small ones can be far off, and in four salts with nearly degenerate d orbitals Fe's Mössbauer splittings were mostly 1.6 to 3 times too large."}, "notes": ["The gradients are for atoms at rest. Vzz is the tensor's principal value of largest size. A coupling is the size of eQVzz/h, for the isotope's tabulated quadrupole moment Q (Stone, IAEA, INDC(NDS)-0833, 2021). A site's number counts its element's sites in the structure's order.", "Spin–orbit coupling is left out, which can move the gradients at and beside Te. In our tests it moved some heavy elements' by next to nothing, and Bi's in Bi₂Se₃ by over half.", "The gradients are those of the magnetic state, whose order, uneven filling of the orbitals or slight distortion can give a site a gradient or an asymmetry that the structure's symmetry forbids. Where it makes a site's atoms differ, the largest is given. An NQR line leaves out the hyperfine field of that order, which would split it.", "The remaining notes are on the crystal's structure and ground state.", "r²SCAN+rVV10 can give a metal moments that are too large, or that the real one lacks, and can choose the wrong order."], "caution": "Some of these results are doubtful; see the notes after them.", "structure": {"cell": {"a": 11.064}, "sites": [["Ag", "4a", 0, 0, 0], ["V", "16e", 0.3912, 0.3912, 0.3912], ["Te", "16e", 0.1397, 0.1397, 0.1397], ["Te", "16e", 0.6305, 0.6305, 0.6305]], "relaxed_in": "r²SCAN+rVV10", "starting_structure": "a calculated one from the Alexandria database"}, "values": {"sites": {"Ag": {"Vzz_1e21_V_per_m2": 0.0}, "V": {"Vzz_1e21_V_per_m2": 0.19, "asymmetry": 0.0, "Vzz_axis": "along ⟨111⟩", "isotope": "51V", "quadrupole_coupling_size_MHz": 0.234, "highest_NQR_line_MHz": 0.05}, "Te1": {"Vzz_1e21_V_per_m2": 8.68, "asymmetry": 0.0}, "Te2": {"Vzz_1e21_V_per_m2": -12.6, "asymmetry": 0.0}}}, "ground_state": {"method": "r²SCAN+rVV10", "program": "dft", "energy_above_hull_meV_per_atom": 71, "magnetic_order": "ferromagnetic"}, "notes_on_the_results": {"notes": ["Among the atoms of V, Vzz lies along 4 different directions.", "By Löwdin's projections, V's d orbitals hold 3.84 electrons, and dxy + dx²−y² − (dxz + dyz)/2 − dz² is −0.03, with z along the axis of Vzz. These counts move charge from anions to cations, so they compare only between sites with like neighbours, and to about 0.03 electron. A positive imbalance makes Vzz more positive, but uneven p orbitals, which aren't counted, often outweigh it.", "At Te1 and Te2, a coarser mesh of k-points may change the gradient by up to a quarter, or by 0.04 × 10²¹ V/m² where it is small.", "The remaining notes are on the crystal's structure and ground state.", "The V ions lie on a symmetry axis and, by a rough count from the net moment, may have their d level partly filled, and no run started from a Jahn–Teller distortion that alternates from ion to ion. So r²SCAN+rVV10 could have missed a gap that needs such a distortion, or an order of the orbitals or charges."]}, "run_times": {"this_property": ["r²SCAN+rVV10 single point with electric field gradients, 2 runs (13 atoms, spin-polarised): 28 s (7×7×7 k-mesh) and 42 s (8×8×8 k-mesh) on 16 vCPUs.", "r²SCAN+rVV10 single point (13 atoms, 7×7×7 k-mesh, spin-polarised): 34 s on 16 vCPUs (AMD EPYC).", "Together these used 28 vCPU-minutes."]}}